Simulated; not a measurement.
{"formula": "YScW2N6", "space_group": "C2/c", "property": "Bader charges", "method": {"name": "r²SCAN, with Bader's analysis of the density", "program": "our DFT code", "known_error": "In our tests on over 100 crystals, our DFT code's and VASP's mean charges of an element differed by 0.01 e in the median, and by about 0.3 e at most, in perchlorates, where our DFT code's match a calculation with all the electrons."}, "notes": ["Sites are numbered by element in the order of the structure's list, and are given only where an element's atoms differ by 0.05 e or more.", "A Bader charge is not an oxidation state: in a salt it's usually smaller, and in an alloy it also counts how the atoms share the space.", "Our own script averages the atoms' charges, and gives any maximum of the density on a bond between two like atoms of a non-metal or metalloid to those atoms.", "The values leave out spin–orbit coupling.", "The remaining notes are on the crystal's structure and ground state.", "The gap in r²SCAN is typically 20 to 30% too narrow, by our tests."], "values": {"mean_charges_e": {"Y": 2.15, "Sc": 1.99, "W": 2.5, "N": -1.52}, "charges_of_unlike_sites_e": {"N1": -1.64, "N2": -1.44, "N3": -1.49}, "mean_basin_volumes_Å3": {"Y": 13.1, "Sc": 9.6, "W": 12.6, "N": 17.0}}, "structure": {"cell": {"a": 11.277, "b": 9.448, "c": 6.204, "beta": 114.81}, "sites": [["Y", "4e", 0, 0.0959, 0.25], ["Sc", "4e", 0, 0.7289, 0.25], ["W", "8f", 0.2064, 0.4146, 0.187], ["N", "8f", 0.1131, 0.1084, 0.6708], ["N", "8f", 0.1223, 0.2504, 0.1483], ["N", "8f", 0.145, 0.462, 0.8657]], "relaxed_in": "r²SCAN", "starting_structure": "a calculated one from the Alexandria database"}, "ground_state": {"method": "r²SCAN", "program": "our DFT code", "energy_above_hull_meV_per_atom": 35, "magnetic_order": "none"}, "run_times": {"this_property": ["Our DFT code, r²SCAN single point with Bader charges (20 atoms, 120 k-points): 17 s on 16 vCPUs (AMD EPYC)."]}}